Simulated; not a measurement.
{"formula": "Sr2CaPd3As4", "space_group": "P-4m2", "property": "plasma frequency and Fermi velocity", "method": {"name": "r²SCAN", "program": "The DFT code and BoltzTraP2 26.3.1", "known_error": "In our tests on 28 metals, its plasma frequencies missed the measured ones by 13% in the median and were mostly too high, most of all in the magnets Fe and FeSn, at 1.7 and 2.6 times the measured."}, "notes": ["BoltzTraP2 interpolated the bands from 105 irreducible k-points. The sums over the Fermi surface are at 300 K, without spin–orbit coupling. The plasma frequency is Drude's, unscreened. All electrons are taken to have one mean free path λ, which isn't calculated. Correlations that make electrons heavier are left out."], "structure": {"cell": {"a": 4.463, "c": 10.964}, "sites": [["Sr", "2g", 0, 0.5, 0.2705], ["Ca", "1a", 0, 0, 0], ["Pd", "1b", 0.5, 0.5, 0], ["Pd", "2g", 0, 0.5, 0.6083], ["As", "1c", 0.5, 0.5, 0.5], ["As", "1d", 0, 0, 0.5], ["As", "2g", 0, 0.5, 0.8408]], "relaxed_in": "r²SCAN", "starting_structure": "a calculated one from the Alexandria database"}, "values": {"plasma_frequency_eV": 3.08, "rms_fermi_velocity_1e5_m_per_s": 4.68, "resistivity_times_mean_free_path_1e-16_ohm_m2": 25.3, "lowest_plasma_frequency_eV": 1.64, "highest_plasma_frequency_eV": 3.59, "resistivity_times_mean_free_path_along_best_axis_1e-16_ohm_m2": 19.1, "resistivity_times_mean_free_path_along_worst_axis_1e-16_ohm_m2": 71.5}, "ground_state": {"method": "r²SCAN", "program": "dft", "energy_above_hull_meV_per_atom": 100, "magnetic_order": "none"}, "notes_on_the_results": {"notes": ["The plasma frequency is 3.59 eV in the ab plane and 1.64 along c, with a root mean square of 3.08. On their own k-mesh, these sums have 0.36 states per eV and atom at the Fermi level.", "The resistivity times λ is 19.1 × 10⁻¹⁶ Ω m² in the ab plane and 71.5 along c, with a harmonic mean of 25.3."]}, "run_times": {"this_property": ["r²SCAN single point with band energies (10 atoms, 196 k-points, bands at 50 k-points): 28 s on 4 vCPUs (AMD EPYC).", "r²SCAN single point with band energies, 2 runs (10 atoms, 196 k-points): 17 s (bands at 105 k-points) and 34 s (bands at 320 k-points) on 16 vCPUs (AMD EPYC).", "BoltzTraP2, band interpolation and Boltzmann transport, 2 runs (10 atoms): 4 s (6 bands, 50 irreducible k-points) and 4 s (5 bands, 105 irreducible k-points) on 4 vCPUs (Intel Xeon).", "Together these used 16 vCPU-minutes."]}}